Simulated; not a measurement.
{"formula": "Ga0.933As0.067P", "space_group": "F-43m", "property": "random alloy", "of": {"alloy": "Ga1-xAsxP", "x": 0.067}, "method": {"name": "r²SCAN on a special quasirandom cell of 60 atoms, at 0 K and without the entropy of mixing; the gap is HSE06's without spin–orbit coupling, from that cell's highest filled level to its lowest empty one", "program": "The DFT code, and icet 4.0 for the arrangement", "known_error": "In our tests on 27 semiconductors to which it gave under 1 eV, HSE06 missed the measured gap by 0.2 eV on average."}, "notes": ["The gap is that of one small arrangement, whose outermost levels may lie on a few atoms, so it can differ in a larger cell.", "In our tests two codes' mixing energies differed by up to 1.3 meV per atom, which here would be 0.04 eV in the interaction parameter.", "Neither end member was found to have moments, and the cell was calculated without spin.", "The cell holds only 2 As atoms, so it is a rough stand-in for a random alloy.", "The distances are means over each shared site's 4 nearest atoms."], "caution": "Some of these results are doubtful; see the notes after them.", "values": {"band_gap_eV": 0.86, "mixing_energy_meV_per_atom": 20.3, "interaction_parameter_eV_per_shared_site": 0.652, "formation_energy_eV_per_atom": -0.432, "density_g_per_cm3": 4.11, "volume_Å3_per_atom": 20.43, "volume_above_vegards_law_percent": -0.4, "mean_nearest_neighbour_distances_Å": {"Ga–P": 2.36, "As–P": 2.47}}, "structure": {"cell": {"a": 5.468}, "sites": [[{"Ga": 0.933, "As": 0.067}, "4a", 0, 0, 0], ["P", "4c", 0.25, 0.25, 0.25]], "relaxed_in": "r²SCAN", "starting_structure": "one between the relaxed GaP and AsP, both begun in the structure of GaP, which is a measured one from the Crystallography Open Database"}, "ground_state": {"method": "r²SCAN", "program": "dft", "energy_above_hull_meV_per_atom": 59}, "notes_on_the_results": {"notes": ["By a learned potential, AsP would distort in this structure and gain 386 meV per atom. Its energy and volume leave that out, while the alloy's cell was free to distort, so the mixing energy may be too low, and the departure from Vegard's law may be the distortion's.", "Among measured and predicted phases the hull is of GaP (F-43m), As and P, and lies 39 meV per atom below the end members in this structure, from which the mixing energy is taken.", "The structure is the supercell's average, in GaP's symmetry, and the atoms lie up to 0.48 Å from its sites. A learned potential took the relaxation's first steps, and DFT finished it.", "The formation energy is relative to α-Ga, black As (not its usual form) and black P (measured enthalpies usually start from red P or else from white P, which lies higher)."]}, "run_times": {"this_property": ["r²SCAN single point, 2 runs (2 atoms): 5 s (1,024 k-points) and 6 s (6×6×6 k-mesh, spin-polarised) on 4 vCPUs (Intel Xeon).", "r²SCAN relaxation (2 atoms, 6×6×6 k-mesh, 4 steps): 5 s on 4 vCPUs (Intel Xeon).", "r²SCAN single point with band energies, 3 runs (2 atoms, 6×6×6 k-mesh): from 4 s (bands at 69 k-points) to 5 s (bands at 13 k-points) on 4 vCPUs (Intel Xeon), summing to 13 s.", "The learned potential PET-MAD, first guess at the structure, which DFT may not use (2 atoms): 11 s on 4 vCPUs (AMD EPYC).", "r²SCAN single point, 7 runs: from 4 s (2 atoms, 10×10×10 k-mesh, light settings) to 9 s (4 atoms, 500 k-points, spin-polarised, light settings) on 4 vCPUs (AMD EPYC), summing to 45 s.", "r²SCAN single point (60 atoms, 150 k-points): 4.6 min on 16 vCPUs (AMD EPYC).", "r²SCAN relaxation, 5 runs (2 atoms): from 6 s (9×9×9 k-mesh, 2 steps) to 11 s (16×16×16 k-mesh, 4 steps) on 4 vCPUs (AMD EPYC), summing to 45 s.", "r²SCAN relaxation (60 atoms, 36 k-points, 4 steps): 1.8 min on 16 vCPUs (AMD EPYC).", "r²SCAN single point with band energies (2 atoms, 1,024 k-points, bands at 145 k-points): 6 s on 4 vCPUs (AMD EPYC).", "r²SCAN single point with band energies, 3 runs (60 atoms, 3×3×3 k-mesh): from 1.9 min (bands at 30 k-points) to 2.9 min (bands at 93 k-points) on 16 vCPUs (AMD EPYC), summing to 7.4 min.", "The learned potential PET-MAD, relaxations of the shaken end members, with the choice of their supercell (60 atoms): 2.6 min on 4 vCPUs (AMD EPYC).", "icet and the learned potential PET-MAD, search for a special quasirandom structure, and its relaxation to start DFT from (60 atoms): 74 s on 4 vCPUs (AMD EPYC).", "r²SCAN relaxation, unconverged, 3 runs (60 atoms, 36 k-points, 6 steps): 3.9 to 4.4 min each on 16 vCPUs (AMD EPYC), summing to 12 min.", "HSE06 single point with band energies (60 atoms, 8 k-points, bands at 2 k-points): 1.8 min on 32 vCPUs (AMD EPYC).", "Together these used 8.3 vCPU-hours.", "Its runs, timed or not, include those on its pure end members."]}}